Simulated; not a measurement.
{"material": "amorphous SiO₂/largely crystalline HfO₂ with an oxide layer of 75% Ti and 25% Hg", "family": "dipole layers between amorphous silica and largely crystalline hafnia", "design": {"dopant": "Ti", "codopant": "Hg", "share": 25}, "added_cations_1e14_per_cm2": {"Hg": 1.81, "Ti": 5.44}, "method": "Learned potentials made this structure. NEP89 quenched the two films, and PET-MAD relaxed them, and then, with every mass set to 25 u, melted the middle of the stack at 5000 K, held it at 3200 K for 4.5 ps, cooled it to 1400 K in 9 ps and then to 100 K, and relaxed it. r²SCAN at 500 eV (PAW, Γ point, dipole correction) then relaxed it for up to 12 steps, towards 0.12 eV/Å. Atoms tagged 0 stayed where the potentials put them, and those tagged 2 moved as one body. The undoped stacks' and crystalline oxides' values were calculated beforehand in the DFT code, with the same PAW files. A threshold shift is the vacuum step of a blank, which is the same stack with a layer of HfO₂, less this stack's.", "check_against_measurements": "This method missed its check: for six elements, differences between mean shifts were 0.32 V off, where 0.25 was allowed and predicting no change gives 0.44. That supports a large change's direction, and not its size. The other quantities are unchecked. No measured shift was compared for Hg. Measured with Ti alone, in other stacks: about +0.25 V for 1 nm of its oxide (Maeng et al., Applied Physics Letters 96, 082905, 2010).", "limits": "There is no silicon channel, gate metal or fixed charge, and the layer was put at the interface by hand. The potentials have no explicit long-range electrostatics. PET-MAD's energies favour large dipoles more than r²SCAN's do, so it probably exaggerates differences between layers. The slab's free faces can set its gap. The melt's height is fixed by an assumed volume for each oxide, which the added thickness mostly repeats.", "note": "This is one small glass. Its step scatters from glass to glass by 0.6 to 1.2 V, depending on the layer, so only the mean of many is a prediction. A state's shares are as the DFT code divides it among the atoms, and another division would give other shares.", "zero_of_the_shifts": "The blank only adds HfO₂ to HfO₂, which should shift nothing, yet its vacuum step lies 0.26 ± 0.05 V from that of the stack with no layer, for an unknown cause. So the zero of these shifts is unsure by about that much, and those from the blank were mostly more negative than the measured ones.", "threshold_shift_of_all_cells_V": {"mean": -0.39, "standard_error": 0.068, "cells": 112, "mean_from_the_stack_with_no_layer": -0.12}, "r2SCAN": {"vacuum_step_hafnia_less_silica_eV": -1.146, "slab_gap_eV": 1.602, "highest_filled_state_shares": {"O": 0.95, "Si": 0.0, "Hf": 0.05, "Ti": 0.0, "Hg": 0.0}, "lowest_empty_state_shares": {"O": 0.41, "Si": 0.0, "Hf": 0.03, "Ti": 0.08, "Hg": 0.48}, "threshold_shift_V": -0.471, "largest_force_left_eV_per_angstrom": 0.089, "dopants": {"Hg": {"effective_coordination_number": 2.86, "oxygen_bond_angstrom": 2.176, "share_of_its_oxygens_on_Si": 0.14, "share_of_its_oxygens_on_Hf": 0.86}, "Ti": {"effective_coordination_number": 4.64, "oxygen_bond_angstrom": 1.891, "share_of_its_oxygens_on_Si": 0.21, "share_of_its_oxygens_on_Hf": 0.71}}, "Si_O_Si_bridges": 45, "oxygens_on_one_Si": 6, "O_O_bonds": 0}, "structure_from_the_learned_potentials": {"cell_angstrom": [10.5, 10.5, 29.0], "elements": "O O O O Si O Si O O O O O Si O O Si Si Si O Si Si O O O Si O Si O O Si O O O Si O O O O O Si Si O O Si O O O O O Si Si O O O O O O Si Si O Si O O O Si Si O O Si O O Si O O Hf Hf O O O O O O O O O Hf Hf O Hf O Hf Hf Hf Hf O O Hf O Hf O O O O O O O O Hf Hf O Hf Hf Hf O O O Hf O O O O O O Hf O Hf O O O O O O Hf Hf O O O Hf O O O O Hf Hf Ti O O Hg O O Hg O Ti O O O Ti O O Ti O O O O Ti Ti", "tags": "1011000011011110101110010000111011011111000100010111010000001110010100101121121211222112121112222122121112122222112222212112111112122121111222121111111111111111111111", "positions_angstrom": [[4.434, 7.345, 11.024], [8.443, 6.073, 7.896], [1.285, 8.631, 17.251], [9.393, 1.403, 12.572], [9.724, 2.888, 8.378], [2.887, 0.908, 8.082], [4.263, 3.494, 7.05], [10.034, 6.24, 5.886], [0.828, 8.861, 10.21], [2.897, 8.101, 12.997], [4.219, 4.968, 6.383], [9.977, 6.629, 10.175], [3.718, 1.725, 9.196], [4.163, 4.911, 10.361], [4.977, 0.436, 11.81], [7.697, 0.242, 5.907], [1.918, 0.268, 14.406], [8.454, 5.959, 6.263], [7.218, 1.511, 11.102], [3.71, 1.457, 12.04], [4.551, 4.461, 11.877], [3.634, 6.554, 8.245], [2.22, 6.694, 6.08], [9.42, 3.727, 14.43], [1.938, 1.7, 6.996], [7.77, 4.581, 5.673], [6.352, 8.117, 6.167], [4.83, 7.526, 6.023], [7.737, 5.529, 10.276], [6.055, 0.552, 10.58], [8.641, 3.639, 11.642], [3.028, 2.708, 6.294], [8.918, 8.847, 9.045], [9.049, 5.638, 9.33], [8.655, 2.882, 7.19], [9.357, 1.97, 9.716], [9.467, 5.756, 16.197], [2.945, 1.59, 10.606], [2.745, 0.894, 13.171], [8.723, 2.085, 11.245], [7.491, 9.409, 8.55], [9.236, 10.458, 5.464], [0.541, 7.594, 7.981], [1.388, 8.054, 13.552], [6.641, 9.567, 5.435], [3.904, 3.24, 8.642], [10.012, 4.357, 9.012], [6.708, 9.723, 9.941], [6.643, 8.289, 7.75], [3.63, 6.382, 9.915], [7.677, 4.923, 11.789], [2.075, 6.507, 10.36], [7.672, 0.173, 7.541], [5.734, 1.774, 14.951], [0.144, 10.117, 7.748], [0.609, 8.67, 5.58], [5.844, 3.1, 6.879], [0.024, 8.908, 8.829], [0.727, 7.261, 6.381], [7.322, 1.73, 5.355], [0.77, 7.316, 10.808], [9.396, 8.601, 16.299], [4.144, 2.98, 12.373], [1.306, 0.767, 5.824], [0.179, 10.134, 6.118], [4.154, 7.129, 12.678], [0.671, 2.4, 7.796], [8.199, 5.803, 13.037], [3.73, 6.478, 6.647], [7.495, 7.1, 5.621], [5.224, 1.177, 9.34], [7.357, 3.101, 6.262], [5.026, 5.216, 19.949], [10.178, 0.252, 18.096], [7.474, 7.089, 23.217], [1.189, 3.644, 19.556], [10.187, 4.985, 19.956], [8.622, 1.84, 23.645], [3.14, 2.816, 15.682], [8.948, 3.591, 21.832], [2.216, 0.958, 17.712], [10.426, 8.857, 19.901], [3.372, 5.336, 23.642], [0.974, 3.587, 21.639], [0.935, 8.839, 23.597], [1.082, 0.289, 19.543], [8.852, 1.782, 17.918], [8.623, 8.838, 23.645], [6.571, 3.6, 19.499], [6.222, 3.592, 21.632], [5.122, 3.4, 15.817], [3.178, 9.295, 17.424], [1.572, 7.404, 19.416], [7.474, 3.59, 23.218], [3.378, 8.843, 23.641], [6.181, 8.841, 23.586], [4.814, 8.842, 22.112], [8.744, 1.52, 15.88], [10.065, 8.84, 22.123], [3.377, 1.84, 23.641], [0.342, 6.54, 18.081], [3.693, 3.59, 21.824], [0.233, 3.125, 17.647], [5.664, 6.545, 17.821], [2.48, 9.323, 19.443], [3.698, 7.09, 21.832], [5.218, 3.314, 17.874], [4.813, 1.842, 22.111], [7.477, 0.088, 23.218], [0.933, 1.841, 23.6], [10.065, 1.841, 22.124], [2.227, 3.588, 23.222], [6.268, 0.007, 19.47], [0.906, 1.46, 15.02], [8.946, 7.093, 21.826], [6.177, 5.34, 23.589], [2.227, 7.09, 23.222], [6.224, 7.088, 21.63], [0.976, 7.092, 21.638], [2.444, 1.885, 19.987], [3.697, 0.092, 21.825], [2.3, 5.455, 19.642], [3.191, 7.278, 18.125], [2.232, 0.089, 23.223], [2.731, 3.521, 18.075], [6.546, 7.155, 19.525], [7.591, 10.488, 17.821], [2.905, 10.193, 15.525], [5.07, 1.901, 20.028], [0.929, 5.344, 23.59], [4.321, 5.365, 16.085], [8.619, 5.342, 23.641], [4.811, 5.339, 22.114], [3.934, 5.429, 18.241], [6.181, 1.842, 23.585], [5.166, 8.775, 19.962], [10.319, 1.964, 19.994], [9.078, 5.386, 18.297], [7.57, 5.332, 19.798], [8.95, 0.09, 21.832], [0.976, 0.089, 21.642], [6.225, 0.089, 21.632], [8.99, 9.075, 18.333], [10.061, 5.343, 22.117], [5.464, 6.876, 15.745], [0.486, 7.42, 12.377], [6.757, 4.348, 15.17], [7.76, 9.197, 14.936], [7.523, 1.786, 19.55], [1.203, 7.131, 14.852], [5.401, 10.361, 15.364], [6.142, 4.523, 12.057], [8.235, 5.277, 14.824], [8.215, 7.184, 18.266], [7.62, 8.976, 19.838], [7.216, 6.877, 15.478], [0.195, 7.353, 16.352], [0.936, 9.591, 13.862], [5.226, 7.363, 13.847], [3.783, 1.928, 18.694], [3.78, 5.53, 12.822], [4.632, 0.313, 18.107], [4.832, 8.562, 16.323], [8.017, 3.68, 17.918], [1.716, 2.386, 16.629], [9.591, 2.019, 14.384]]}, "structure_after_r2SCAN": {"cell_angstrom": [10.5, 10.5, 29.0], "elements": "O O O O Si O Si O O O O O Si O O Si Si Si O Si Si O O O Si O Si O O Si O O O Si O O O O O Si Si O O Si O O O O O Si Si O O O O O O Si Si O Si O O O Si Si O O Si O O Si O O Hf Hf O O O O O O O O O Hf Hf O Hf O Hf Hf Hf Hf O O Hf O Hf O O O O O O O O Hf Hf O Hf Hf Hf O O O Hf O O O O O O Hf O Hf O O O O O O Hf Hf O O O Hf O O O O Hf Hf Ti O O Hg O O Hg O Ti O O O Ti O O Ti O O O O Ti Ti", "tags": "1011000011011110101110010000111011011111000100010111010000001110010100101121121211222112121112222122121112122222112222212112111112122121111222121111111111111111111111", "positions_angstrom": [[4.536, 7.386, 10.905], [8.443, 6.073, 7.896], [1.592, 8.738, 17.203], [9.513, 1.451, 12.498], [9.724, 2.888, 8.378], [2.887, 0.908, 8.082], [4.263, 3.494, 7.05], [10.034, 6.24, 5.886], [0.841, 8.848, 10.201], [3.076, 8.261, 12.833], [4.219, 4.968, 6.383], [10.01, 6.6, 10.206], [3.736, 1.727, 9.174], [4.266, 4.939, 10.314], [5.014, 0.476, 11.807], [7.697, 0.242, 5.907], [2.021, 0.331, 14.343], [8.454, 5.959, 6.263], [7.256, 1.497, 11.125], [3.767, 1.528, 11.99], [4.625, 4.532, 11.838], [3.634, 6.554, 8.245], [2.22, 6.694, 6.08], [9.384, 3.811, 14.397], [1.938, 1.7, 6.996], [7.77, 4.581, 5.673], [6.352, 8.117, 6.167], [4.83, 7.526, 6.023], [7.732, 5.528, 10.217], [6.082, 0.567, 10.568], [8.642, 3.647, 11.617], [3.028, 2.708, 6.294], [8.918, 8.84, 9.053], [9.073, 5.65, 9.314], [8.655, 2.882, 7.19], [9.359, 1.96, 9.692], [9.743, 5.952, 15.963], [2.971, 1.624, 10.584], [2.79, 0.995, 13.109], [8.748, 2.102, 11.207], [7.491, 9.409, 8.55], [9.236, 10.458, 5.464], [0.541, 7.594, 7.981], [1.6, 8.135, 13.452], [6.641, 9.567, 5.435], [3.904, 3.24, 8.642], [10.012, 4.357, 9.012], [6.712, 9.727, 9.943], [6.643, 8.289, 7.75], [3.68, 6.395, 9.879], [7.73, 4.965, 11.733], [2.137, 6.51, 10.366], [7.672, 0.173, 7.541], [5.945, 1.97, 14.727], [0.144, 10.117, 7.748], [0.609, 8.67, 5.58], [5.844, 3.1, 6.879], [0.024, 8.908, 8.829], [0.727, 7.261, 6.381], [7.322, 1.73, 5.355], [0.816, 7.304, 10.797], [9.781, 8.746, 16.17], [4.227, 3.045, 12.314], [1.306, 0.767, 5.824], [0.179, 10.134, 6.118], [4.284, 7.214, 12.552], [0.671, 2.4, 7.796], [8.391, 5.915, 12.855], [3.73, 6.478, 6.647], [7.495, 7.1, 5.621], [5.25, 1.199, 9.335], [7.357, 3.101, 6.262], [5.386, 5.35, 19.668], [10.476, 0.363, 17.877], [7.81, 7.215, 22.957], [1.511, 3.792, 19.325], [10.511, 5.111, 19.715], [8.958, 1.966, 23.384], [3.383, 2.982, 15.412], [9.284, 3.717, 21.572], [2.508, 1.12, 17.484], [10.776, 8.966, 19.68], [3.708, 5.462, 23.382], [1.311, 3.713, 21.379], [1.272, 8.965, 23.337], [1.422, 0.412, 19.297], [9.158, 1.885, 17.763], [8.96, 8.964, 23.385], [6.876, 3.727, 19.234], [6.559, 3.718, 21.372], [5.32, 3.642, 15.546], [3.538, 9.392, 17.272], [1.911, 7.528, 19.197], [7.811, 3.716, 22.958], [3.714, 8.969, 23.381], [6.518, 8.967, 23.326], [5.15, 8.968, 21.851], [8.861, 1.377, 15.607], [10.402, 8.966, 21.862], [3.713, 1.966, 23.38], [0.722, 6.561, 17.844], [4.03, 3.716, 21.564], [0.499, 3.296, 17.399], [6.015, 6.674, 17.512], [2.831, 9.464, 19.263], [4.034, 7.216, 21.572], [5.5, 3.467, 17.571], [5.15, 1.968, 21.851], [7.814, 0.214, 22.958], [1.269, 1.967, 23.339], [10.401, 1.967, 21.864], [2.563, 3.714, 22.961], [6.565, 0.109, 19.234], [1.057, 1.559, 14.946], [9.283, 7.219, 21.566], [6.513, 5.467, 23.329], [2.563, 7.216, 22.962], [6.56, 7.214, 21.37], [1.312, 7.219, 21.378], [2.776, 2.022, 19.752], [4.033, 0.218, 21.564], [2.646, 5.578, 19.414], [3.556, 7.424, 17.932], [2.568, 0.215, 22.963], [3.021, 3.658, 17.83], [6.882, 7.26, 19.273], [7.89, 10.564, 17.604], [3.085, 10.247, 15.386], [5.412, 2.038, 19.75], [1.266, 5.47, 23.33], [4.464, 5.539, 15.89], [8.956, 5.468, 23.381], [5.147, 5.465, 21.853], [4.237, 5.563, 17.998], [6.517, 1.969, 23.325], [5.49, 8.883, 19.652], [10.637, 2.1, 19.706], [9.41, 5.466, 18.057], [7.906, 5.427, 19.528], [9.286, 0.216, 21.572], [1.312, 0.215, 21.382], [6.561, 0.215, 21.372], [9.341, 9.166, 18.196], [10.397, 5.469, 21.857], [5.817, 6.972, 15.514], [0.624, 7.43, 12.384], [6.831, 4.966, 15.13], [8.097, 9.653, 15.192], [7.857, 1.895, 19.313], [1.617, 7.208, 14.765], [5.506, 10.578, 15.126], [6.208, 4.617, 12.123], [8.451, 5.628, 14.667], [8.577, 7.288, 18.064], [7.943, 9.09, 19.641], [7.588, 7.387, 15.142], [0.566, 7.488, 16.215], [1.057, 9.637, 13.804], [5.406, 7.429, 13.672], [4.087, 2.069, 18.448], [3.846, 5.63, 12.747], [4.931, 0.451, 17.856], [5.18, 8.744, 16.067], [8.318, 3.771, 17.646], [1.996, 2.564, 16.432], [9.752, 2.141, 14.232]]}, "run_times": ["melt and quench of 2 cells with the learned potential PET-MAD, 64 runs (166 atoms): 3,304 to 5,383 s each on 4 vCPUs (AMD EPYC, Intel Xeon).", "r²SCAN relaxation, 123 runs (166 atoms): 114 to 1,283 s each on 16 vCPUs (AMD EPYC, Intel Xeon).", "HSE06 single point, 4 runs (166 atoms): 434 to 530 s each on 16 vCPUs (AMD EPYC)."]}